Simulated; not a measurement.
{"formula": "EuZn2Ge2", "space_group": "P4/nmm", "property": "magnetic ground state among collinear orders", "method": {"name": "r²SCAN", "program": "dft", "known_error": "On compounds whose moments are Eu's in our tests, it told rightly whether a magnet has a net moment or is an antiferromagnet in 40 of 65, gave a net moment to 25 of the 51 antiferromagnets, and gave moments to all 6 that have no magnetic order. Its competing phases and elements may have used one too. Put on one zero, their energies agreed within 0.13 meV per atom in nine of ten, but about one magnetic run in fifty ended in another state."}, "notes": ["The moments are spins alone, and a site's is that within a sphere whose radius is about 0.4 of its atom's shortest bond.", "r²SCAN puts Eu's filled 4f levels too high, which narrows the gap of a compound of divalent Eu or closes it, and its volume can be 5% too small.", "r²SCAN can choose the wrong magnetic order in a metal."], "caution": "Some of these results are doubtful; see the notes after them.", "structure": {"origin_choice": 2, "cell": {"a": 4.313, "c": 10.484}, "sites": [["Eu", "2c", 0.25, 0.25, 0.2502], ["Zn", "2a", 0.75, 0.25, 0], ["Zn", "2c", 0.25, 0.25, 0.6328], ["Ge", "2b", 0.75, 0.25, 0.5], ["Ge", "2c", 0.25, 0.25, 0.8649]], "relaxed_in": "r²SCAN", "starting_structure": "a calculated one from the Materials Project"}, "values": {"magnetic_order": "antiferromagnetic", "kind_of_order_is_decided_in_this_method": false, "net_moment_μB_per_formula_unit": 0.0, "site_moments_μB": {"Eu": [6.84, -6.84]}, "list_of_orders": [{"order": "the ground state's order (spins opposed in none of the Eu–Eu pairs at 4.31 Å, half at 6.06 Å and none at 6.10 Å)", "energy_meV_per_magnetic_atom": -1.7}, {"order": "parallel spins", "energy_meV_per_magnetic_atom": 0}, {"order": "spins opposed in none of the Eu–Eu pairs at 4.31 Å, all at 6.06 Å and none at 6.10 Å", "energy_meV_per_magnetic_atom": 0.7}, {"order": "spins opposed in half of the Eu–Eu pairs at 4.31 Å, half at 6.06 Å and all at 6.10 Å", "energy_meV_per_magnetic_atom": 2.5}, {"order": "spins opposed in all of the Eu–Eu pairs at 4.31 Å, half at 6.06 Å and none at 6.10 Å", "energy_meV_per_magnetic_atom": 2.9}]}, "measured": ["Measured on EuZn2Ge2 (I4/mmm): saturation moment per atom 1.32 μB (powder, in a saturating field, 2 K, magnetization at 5.5 T)."], "ground_state": {"method": "r²SCAN", "program": "dft", "energy_above_hull_meV_per_atom": 0}, "notes_on_the_results": {"notes": ["By their coarse meshes of k-points, the list's energies can be several meV off.", "The magnetic order is undecided, since the lowest states are too close to rank with confidence. One of them has a net moment of 6.9 μB per formula unit, and the values are for another. Spins are parallel out to 4.31 Å, and opposed in half of the Eu–Eu pairs at 6.06 Å and in none at 6.10 Å. The spins form (001) layers 5.2 Å apart, two up and two down.", "This is the lowest state found from six collinear starts. The list's distances and energies, per Eu, are from rougher runs with fewer k-points, on the structure relaxed from parallel spins. With the full k-points, and relaxed only where that promised a gain, this state lies 0.6 meV per Eu below parallel spins. Relaxing this order promised next to no gain, so its structure is the one to which the parallel start relaxed."]}}